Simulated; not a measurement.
{"fragment": "BH3", "formula": "BH3", "covered_by": "I*, 7 in the cell, or 6.3 a nm²", "face": "Mo(321)", "about": "Part of a network of reactions for the thermal atomic layer deposition of Mo on itself. The slab was cut from the crystal at rev-vdW-DF2's lattice (a = 3.149 Å), and is 8.2 Å thick, with its lowest 45% of atoms held. It has narrow (110) terraces, between close-packed steps. In rev-vdW-DF2's tests of this slab with Cl, CO and an adatom, a finer k-mesh than the energies' moved an energy of adsorption by up to 0.02 eV (0.9%), a wider cell (where the site was the same) by 0.010 eV (0.5%), and more held layers by 0.007 eV (0.4%), where the percentages are of those energies' mean size.", "method": "Plane-wave PAW DFT in our DFT code. rev-vdW-DF2 made the structures and vibrations, from starts that learned potentials proposed, and r²SCAN+rVV10, optB88-vdW and RPBE are single points on those structures. optB88-vdW is close kin to rev-vdW-DF2, so their agreement shows little. RPBE has no dispersion, so it binds large fragments too weakly, to the slab and to each other. A star marks what is adsorbed. Energies are electronic, with no zero-point energy unless they say so. PET-MAD ran with D3 dispersion. The slab is Mo66, with its lowest 30 atoms held, in a cell of 1.11 nm² by 25 Å, with a dipole correction. Its k-mesh is 2×2 shifted for structures and 3×3 for energies, which are extrapolated from a Gaussian smearing of 0.2 eV. Each energy had a search for lower electronic states. rev-vdW-DF2's also tested for a magnet, and the other methods have spin only where it found one. In a bond or a structure the slab's atoms are marked (s) and the layer's (l), and z is from the slab's highest atom under the layer alone. Atoms count as bonded within 1.22 times the sum of their covalent radii plus 0.1 Å, and hollows of different stacking aren't told apart. Wavenumbers are with the slab held still, so by the reduced mass the stretch of a bond to one of its atoms is too low, by up to about half where that atom is much the lighter. The layer is held still too, so the stretch of a heavy atom's bond to one of its light atoms can be several times too low. The layer's copies are spectators, and whatever the equation names is added to them. Every structure has that same count, which stay whole on the slab but are arranged anew, and its energy is taken against the layer alone, as its own search arranged it, which needn't be the lowest way. What is added can squeeze the spectators into the rest of a small cell, which can cost more than on a wide face at this coverage. Only a metal atom that is added, bare or in a complex, may bond to spectators, and not if one of its ligands is their like. Any other bond to one counts as another species, and so as another step. Whether such a layer would form, or last at a process's temperature, isn't tested here.", "the_layer_alone_in_rev-vdW-DF2": {"copies_by_their_bonds": {"I to 3 Mo": 3, "I to 2 Mo": 3, "I to 5 Mo": 1}}, "known_errors": ["Against 9 binding energies of H, O and small molecules on Ru, Rh and Ir, derived from measurements, the mean absolute error was 0.33 eV (29% of the mean size) in rev-vdW-DF2, 0.49 (43%) in r²SCAN+rVV10, 0.33 (29%) in optB88-vdW and 0.29 (25%) in RPBE. In rev-vdW-DF2, all of them were too strong. RPBE's error is mostly that of NH₃ and two alkanes, which it binds too weakly or not at all. In rev-vdW-DF2, 7 differences between them of over 0.2 eV (0.61 on average) were 25% off, and 100% had the right sign. So rev-vdW-DF2 missed our pass mark (0.2 eV and 25%, with differences under 50% off and 85% right in sign). Trends between faces are barely tested. No measured case had a halogen, a precursor or a large ligand, or was on Mo or a compound.", "That check is of clean faces. Among spectators only two values were checked, water's binding among O on Ru and CO's barrier to burning among O on Rh (with 0.44 of a layer, against the measured 0.5), and the mean absolute error was 0.18 eV (20% of the mean size) in rev-vdW-DF2, 0.33 (37%) in r²SCAN+rVV10, 0.18 (21%) in optB88-vdW and 0.27 (30%) in RPBE. These are too few for a pass.", "A lower arrangement may exist. A fragment that is no step's reactant has seldom had such a start.", "Of 161 random states and tops on covered faces, a search twice as long from another seed found one lower by over 0.1 eV for 29 (18%), by 1.12 eV at most, and only a higher one for 25. It found one for 1 of the 2 that had none.", "In 14 random cases with no spin in the narrower cells, VASP's r²SCAN+rVV10 gave the saddles' heights over their two ends within 0.008 eV of this program's on average (1.0% of their mean size), and 0.04 eV at worst."], "search": "The learned potential PET-MAD relaxed 68 starts, and then 48 changes to the lowest. Some were set aside, as it bonded to a spectator (7 starts). Another learned potential relaxed the lowest again. DFT relaxed 5 of the proposed structures.", "reaction": "BH3(g) → BH3*", "its_energy_eV": {"covered": {"rev-vdW-DF2": -2.22, "r²SCAN+rVV10": -2.45, "optB88-vdW": -1.99, "RPBE": -1.6, "range": "0.85 eV, 41% of their mean size (0.46 eV without RPBE)", "signs": "agree"}, "clean": {"rev-vdW-DF2": -2.88, "r²SCAN+rVV10": -3.12, "optB88-vdW": -2.64, "RPBE": -2.29}}, "rise_from_the_clean_face_eV": {"rev-vdW-DF2": 0.66, "r²SCAN+rVV10": 0.67, "optB88-vdW": 0.65, "RPBE": 0.69, "range": "0.04 eV, 6% of their mean size (0.02 eV without RPBE)", "signs": "agree"}, "in_rev-vdW-DF2": {"bonded": "B to 4 Mo; H to 1 Mo (×3)", "bonded_on_the_clean_face": "B to 4 Mo; H to 1 Mo (×3)", "bonds_to_the_slab_Å": {"B1–Mo(s)": [2.33, 2.36, 2.38, 2.41], "H2–Mo(s)": [1.97], "H3–Mo(s)": [1.89], "H4–Mo(s)": [1.97]}, "own_bonds_Å": {"B1–H2": 1.28, "B1–H3": 1.36, "B1–H4": 1.28}, "bader_charge_e": -0.79, "bader_charges_e": {"B1": 0.68, "H2": -0.51, "H3": -0.46, "H4": -0.5}, "work_function_eV": {"the_layer_alone": 4.52, "with_it": 4.63}, "wavenumbers_cm-1": "292 396 439 473 654 755 934 1275 1340 1446 1956 1991", "to_the_nearest_spectators_Å": ["H2–I(l) 3.15", "H4–I(l) 3.20", "H2–I(l) 3.21"], "structure_Å": "B1 0.00 0.00 0.30; H2 -0.36 -0.77 1.26; H3 -0.95 0.98 0.26; H4 0.99 0.57 0.89; Mo(s) 0.66 -1.27 -1.63; Mo(s) -1.31 0.61 -1.56; Mo(s) 1.68 1.11 -0.87; Mo(s) -1.31 -1.97 0.02; I(l) -0.70 -3.72 2.32; I(l) 3.45 1.92 2.41; I(l) -3.28 -0.86 2.58"}, "run_times": ["a search for a fragment's layers with the learned potential PET-MAD (78 atoms): 1,413 s on 16 vCPUs (AMD EPYC).", "anneals by molecular dynamics, and relaxations with a learned potential, and not DFT (73 atoms): 92 s on one shared H100.", "relaxations with a learned potential, and not DFT, 2 runs (73 to 77 atoms): 1 s each on one shared H100.", "rev-vdW-DF2 relaxation of a slab in our DFT code, 9 runs (73 to 77 atoms): 73 to 292 s each on 16 vCPUs (AMD EPYC, Intel Xeon).", "rev-vdW-DF2 single point on a slab in our DFT code, with a search for lower electronic states, 3 runs (73 to 77 atoms): 36 to 541 s each on 16 vCPUs (AMD EPYC, Intel Xeon).", "a search for a fragment's poses with the learned potential PET-MAD (70 atoms): 90 s on 16 vCPUs (Intel Xeon).", "a search for a fragment's poses among spectators with the learned potential PET-MAD (77 atoms): 323 s on 16 vCPUs (Intel Xeon).", "r²SCAN+rVV10 single point on a slab in our DFT code, with a search for lower electronic states, 2 runs (73 to 77 atoms): 234 to 359 s each on 16 vCPUs (AMD EPYC, Intel Xeon).", "optB88-vdW single point on a slab in our DFT code, with a search for lower electronic states, 2 runs (73 to 77 atoms): 65 to 87 s each on 16 vCPUs (AMD EPYC).", "RPBE single point on a slab in our DFT code, with a search for lower electronic states, 2 runs (73 to 77 atoms): 49 to 60 s each on 16 vCPUs (AMD EPYC).", "rev-vdW-DF2 force constants of an adsorbate by finite differences in our DFT code (77 atoms): 373 s on 16 vCPUs (AMD EPYC)."]}